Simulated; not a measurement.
{"formula": "Sr2AgZnF8", "space_group": "P-1", "property": "a calculation that gave no result", "of": {"calculation": "magnetocrystalline anisotropy", "settings": {"functional": "r2SCAN", "self-consistent": false}}, "method": {"name": "magnetocrystalline anisotropy, for the crystal as relaxed in r²SCAN", "program": "dft"}, "notes": ["The remaining notes are on the crystal's structure and ground state.", "r²SCAN can choose the wrong magnetic order, or give one to a crystal that really has none."], "caution": "The crystal's structure or ground state is in some doubt; see the notes after the results.", "structure": {"cell": {"a": 4.097, "b": 5.474, "c": 8.124, "alpha": 82.49, "beta": 88.67, "gamma": 82.14}, "sites": [["Ag", "1a", 0, 0, 0], ["Sr", "2i", 0.4995, 0.4957, 0.2561], ["Zn", "1b", 0, 0, 0.5], ["F", "2i", 0.0534, 0.2351, 0.3015], ["F", "2i", 0.0553, 0.2362, 0.7769], ["F", "2i", 0.4086, 0.7732, 0.4719], ["F", "2i", 0.4328, 0.7561, 0.9762]], "relaxed_in": "r²SCAN", "starting_structure": "a calculated one from the Alexandria database"}, "ground_state": {"method": "r²SCAN", "program": "dft", "energy_above_hull_meV_per_atom": 61, "magnetic_order": "ferromagnetic", "kind_of_order_is_decided_in_this_method": false}, "notes_on_the_results": {"notes": ["The anisotropy is not settled, since second variation couldn't be solved, and self-consistent runs alone aren't made for an order of so low a symmetry. The finest k-mesh has 64 points, with a smearing of 0.05 eV.", "The remaining notes are on the crystal's structure and ground state.", "The magnetic order is undecided, since the lowest states are too close to rank with confidence.", "The gap depends on the order: in r²SCAN and on the same k-points, another state, with opposed spins and no net moment, has a gap that is 0.08 eV wider.", "Without a U, the gap in r²SCAN of a compound with moments on an open d shell can be several times too narrow."]}, "run_times": {"this_calculation": ["r²SCAN single point with force-theorem magnetic anisotropy, stopped by an error (12 atoms, 64 k-points, spin-polarised): 26 s on 16 vCPUs (AMD EPYC).", "r²SCAN single point (12 atoms, 64 k-points, spin-polarised): 33 s on 4 vCPUs (AMD EPYC).", "pymatgen, Ewald sums of magnetic dipoles: 1 s on 4 vCPUs (Intel Xeon).", "Together these used 9.2 vCPU-minutes."]}}